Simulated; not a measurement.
{"formula": "Y3MgRh4", "space_group": "R-3m", "property": "electric field gradients and quadrupole couplings", "method": {"name": "r²SCAN", "program": "dft", "known_error": "In our tests on 74 crystals, 83 quadrupole couplings of various elements lay typically 10% from the measured ones, and within 25% four times in five, though small ones can be far off."}, "notes": ["The gradients are for atoms at rest. Vzz is the tensor's principal value of largest size. A coupling is the size of eQVzz/h, for the isotope's tabulated quadrupole moment Q (Stone, IAEA, INDC(NDS)-0833, 2021). A site's number counts its element's sites in the structure's order."], "caution": "Some of these results are doubtful; see the notes after them.", "structure": {"cell": {"a": 4.734, "c": 23.117}, "sites": [["Y", "3a", 0, 0, 0], ["Y", "6c", 0, 0, 0.2444], ["Mg", "3b", 0, 0, 0.5], ["Rh", "6c", 0, 0, 0.1246], ["Rh", "6c", 0, 0, 0.3764]], "relaxed_in": "r²SCAN", "starting_structure": "a calculated one from the Alexandria database"}, "values": {"sites": {"Y1": {"Vzz_1e21_V_per_m2": 0.83, "asymmetry": 0.0}, "Y2": {"Vzz_1e21_V_per_m2": 0.91, "asymmetry": 0.0}, "Mg": {"Vzz_1e21_V_per_m2": -0.18, "asymmetry": 0.0, "Vzz_axis": "along c (towards a neighbouring Rh)", "isotope": "25Mg", "quadrupole_coupling_size_MHz": 0.857, "highest_NQR_line_MHz": 0.257}, "Rh1": {"Vzz_1e21_V_per_m2": 6.18, "asymmetry": 0.0}, "Rh2": {"Vzz_1e21_V_per_m2": -4.07, "asymmetry": 0.0}}}, "ground_state": {"method": "r²SCAN", "program": "dft", "energy_above_hull_meV_per_atom": 0, "magnetic_order": "none"}, "notes_on_the_results": {"notes": ["At Y1, Y2, Rh1 and Rh2, a coarser mesh of k-points may change the gradient by up to a quarter, or by 0.04 × 10²¹ V/m² where it is small."]}, "run_times": {"this_property": ["r²SCAN single point with electric field gradients, 2 runs (8 atoms): 8 s (1,372 k-points) and 14 s (2,916 k-points) on 16 vCPUs (AMD EPYC)."]}}